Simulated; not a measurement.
{"formula": "Sr(SCN)2", "space_group": "C2/c", "property": "relaxed structure and formation energy", "method": {"name": "r²SCAN", "program": "dft", "known_error": "On compounds other than oxides and halides in our tests, it missed measured formation enthalpies by 0.06 eV per atom and volumes by 1.6% on average. Its competing phases and elements may have used any of our builds. Put on one zero, their energies agreed within 0.13 meV per atom in nine of ten, but about one magnetic run in fifty ended in another state."}, "notes": ["A learned potential took the relaxation's first steps, and DFT finished it. No distortion of lower symmetry was looked for, except any that an order of spins or orbitals brings, so the crystal may be unstable against one.", "The hull is built from a list of measured and predicted phases of these elements, in the same method. Most of those were relaxed by a learned potential and then loosely by DFT, which in a few left the potential's cell as it was.", "Our list of phases has no other structure of this formula, so none was compared.", "The gap in r²SCAN is typically 20 to 30% too narrow, by our tests."], "structure": {"cell": {"a": 10.012, "b": 6.613, "c": 8.127, "beta": 90.42}, "sites": [["Sr", "4e", 0, 0.095, 0.25], ["C", "8f", 0.1182, 0.3594, 0.8957], ["N", "8f", 0.0592, 0.2187, 0.9467], ["S", "8f", 0.2012, 0.4502, 0.3228]], "relaxed_in": "r²SCAN", "before_relaxation": {"source": "a measured one from the Crystallography Open Database", "space_group": "C2/c", "cell": {"a": 9.855, "b": 6.629, "c": 8.196, "beta": 91.29}, "sites": [["Sr", "4e", 0, 0.098, 0.25], ["C", "8f", 0.1195, 0.3607, 0.8972], ["N", "8f", 0.0585, 0.2211, 0.9471], ["S", "8f", 0.2033, 0.4466, 0.3261]]}}, "values": {"formation_energy_eV_per_atom": -0.565, "energy_above_hull_meV_per_atom": 144, "cohesive_energy_eV_per_atom": 5.21, "band_gap_eV": 4.24, "gap_is_direct": false, "least_direct_gap_eV": 4.31, "density_g_per_cm3": 2.52, "volume_Å3_per_atom": 19.22, "magnetic_order": "none", "dimensions_of_bonding": 3, "is_polar": false, "nearest_neighbours_Å": {"C–N": 1.18, "C–S": 1.62, "Sr–N": 2.67}, "neighbours": {"Sr": "4 N (2 at 2.67 and 2 at 2.68 Å) and 4 S (2 at 3.15 and 2 at 3.20 Å) [SrN₄S₄ square antiprism]", "C": "1 N at 1.18 Å and 1 S at 1.62 Å (N–C–S 179°)", "N": "1 C at 1.18 Å and 2 Sr at 2.67 and 2.68 Å", "S": "1 C at 1.62 Å and 2 Sr at 3.15 and 3.20 Å"}, "shortest_distances_of_other_pairs_Å": {"Sr–C": 3.44}, "lowest_mixture_of_other_formulas": [{"formula": "N2", "space_group": "Pa-3", "share_of_atoms": 0.286, "formation_energy_eV_per_atom": -0.016, "structure_is_from": "the Materials Project"}, {"formula": "SrS", "space_group": "Fm-3m", "share_of_atoms": 0.286, "formation_energy_eV_per_atom": -2.464, "structure_is_from": "the Materials Project"}, {"formula": "C", "share_of_atoms": 0.286}, {"formula": "S", "share_of_atoms": 0.143}], "energy_above_that_mixture_meV_per_atom": 144}, "measured": ["Measured at an unlisted temperature: a = 9.855 Å, b = 6.629 Å, c = 8.196 Å and β = 91.29° (Wickleder, Zeitschrift für anorganische und allgemeine Chemie 627, 1693, 2001; COD 1532305). The relaxed volume is 0.5% larger. In the measured cell, the relaxed fractional coordinates put every atom within 0.05 Å of its measured place.", "Measured: volume 19.12 Å³/atom (diffraction)."], "notes_on_the_results": {"notes": ["Through its 4 N and 4 S, Sr shares edges with 2 Sr, and corners with 4 Sr. That count leaves out C.", "The formation energy is relative to fcc Sr (ferromagnetic in r²SCAN, unlike the real metal; the moments lower that metal by about 8 meV per Sr atom), graphite, N₂ molecules and orthorhombic S₈.", "The relaxed crystal is itself among the listed phases, one from the Materials Project, and the Materials Project or the COD lists a sample in its space group.", "No moments survive from a start with parallel spins.", "The band gap is indirect, from a point near k = (0.67, 0, −0.44) to a point near k = (0, 0.5, 0). The least direct gap lies at a point near k = (0.92, 0, −0.28). Here k is in the reciprocal axes of the conventional cell."]}, "run_times": {"relaxation_and_ground_state": ["r²SCAN single point, 2 runs (14 atoms): 7 s (45 k-points, spin-polarised) and 19 s (144 k-points) on 4 vCPUs (Intel Xeon).", "r²SCAN relaxation (14 atoms, 45 k-points, 6 steps): 7 s on 16 vCPUs (Intel Xeon).", "r²SCAN single point with band energies, 2 runs (14 atoms, 45 k-points): 6 s (bands at 60 k-points) and 8 s (bands at 80 k-points) on 16 vCPUs (AMD EPYC).", "r²SCAN single point with band energies (14 atoms, 45 k-points, bands at 10 k-points): 9 s on 4 vCPUs (AMD EPYC).", "Together these used 7.9 vCPU-minutes."]}}